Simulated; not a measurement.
{"formula": "Ti4Ta2C3P3", "space_group": "C2/c", "property": "Bader charges", "method": {"name": "r²SCAN, with Bader's analysis of the density", "program": "our DFT code", "known_error": "In our tests on over 100 crystals, our DFT code's and VASP's mean charges of an element differed by 0.01 e in the median, and by about 0.3 e at most, in perchlorates, where our DFT code's match a calculation with all the electrons."}, "notes": ["A Bader charge is not an oxidation state: in a salt it's usually smaller, and in an alloy it also counts how the atoms share the space.", "Our own script averages the atoms' charges, and gives any maximum of the density on a bond between two like atoms of a non-metal or metalloid to those atoms.", "Electrons between the atoms, as in an electride, count as an atom's unless the density has a maximum there.", "The values leave out spin–orbit coupling."], "values": {"mean_charges_e": {"Ti": 1.62, "Ta": 1.75, "C": -1.98, "P": -1.35}, "mean_basin_volumes_Å3": {"Ti": 8.7, "Ta": 12.0, "C": 12.9, "P": 18.9}}, "structure": {"cell": {"a": 9.667, "b": 5.582, "c": 11.882, "beta": 105.76}, "sites": [["Ti", "8f", 0.1172, 0.0803, 0.1014], ["Ti", "8f", 0.2148, 0.0851, 0.3986], ["Ta", "8f", 0.0509, 0.4153, 0.8983], ["C", "4c", 0.25, 0.25, 0], ["C", "8f", 0.0837, 0.2489, 0.5], ["P", "4e", 0, 0.9248, 0.25], ["P", "8f", 0.1708, 0.4127, 0.2503]], "relaxed_in": "r²SCAN", "starting_structure": "a calculated one from the Open Quantum Materials Database"}, "ground_state": {"method": "r²SCAN", "program": "our DFT code", "energy_above_hull_meV_per_atom": 0, "magnetic_order": "none"}, "run_times": {"this_property": ["Our DFT code, r²SCAN single point with Bader charges (24 atoms, 288 k-points): 26 s on 16 vCPUs (AMD EPYC)."]}}